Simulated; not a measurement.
{"formula": "Zn3Al2Se6", "space_group": "R3", "property": "phonon spectrum", "method": {"name": "harmonic phonons by finite displacements in r²SCAN", "program": "The DFT code for the forces and phonopy 4.13 for the interpolation, with our own scripts for the force constants and sums", "known_error": "In our tests of r²SCAN on insulators without moments, the highest optical frequency at Γ, without any longitudinal shift, was typically 1.3% from the measured one (91 crystals) and the entropy at 298 K 1.2% (62), with nine in ten within about 6 and 4%, but one soft polar mode was 30% too low."}, "notes": ["The force constants are from frozen waves at 4 distinct wavevectors, on a superlattice that is at least 13 Å across.", "The LO–TO splitting is from Born charges and ε∞ found by perturbation theory with r²SCAN.", "The optical frequencies at Γ are without the shift of the longitudinal modes.", "The sums over the modes are given whether or not the crystal survives to each temperature, and leave out anharmonicity and thermal expansion.", "An instability between the calculated wavevectors could be missed, as could a weak one to a uniform strain.", "The Debye temperature is that of a Debye spectrum with the same mean frequency, and can lie far from the usual one, which rests on the sound waves.", "The dispersion's lines are in the reciprocal axes of the conventional cell, and run from Γ up to the wave that doubles the primitive cell. A point with * is interpolated, which is least sure for the lowest branches, and can make a real mode imaginary. At ζ = 0 the longitudinal modes have their shift for that direction.", "Wavevectors q are in the reciprocal axes of the conventional cell.", "The remaining notes are on the crystal's structure and ground state.", "The gap in r²SCAN is typically 20 to 30% too narrow, by our tests."], "values": {"has_imaginary_modes": false, "highest_frequency_cm-1": 385, "optical_frequencies_at_gamma_cm-1": [60, 60, 73, 73, 80, 92, 93, 93, 124, 128, 128, 165, 174, 174, 182, 188, 188, 199, 199, 201, 212, 236, 245, 245, 330, 339, 339, 351, 364, 364], "highest_longitudinal_frequency_at_gamma_cm-1": 382, "frequencies_at_zone_boundary_cm-1": {"q = (0, 0, 3/2)": [44, 44, 53, 53, 79, 80, 80, 92, 92, 101, 110, 127, 127, 135, 141, 163, 168, 168, 184, 184, 205, 205, 207, 213, 245, 245, 245, 328, 340, 340, 360, 360, 380], "q = (1/2, 0, 1/2)": [51, 56, 60, 64, 68, 70, 78, 85, 88, 99, 104, 105, 106, 136, 152, 172, 176, 180, 189, 191, 195, 197, 203, 214, 242, 243, 250, 332, 333, 338, 365, 379, 384], "q = (0, 1/2, 1)": [53, 62, 62, 65, 71, 75, 79, 87, 94, 100, 102, 108, 115, 141, 149, 167, 171, 180, 183, 185, 193, 202, 204, 214, 242, 245, 248, 330, 333, 339, 369, 373, 382]}, "dispersion_cm-1": {"(ζ, 0, 0)": {"ζ = 0": [0, 0, 0, 60, 60, 73, 74, 80, 92, 93, 94, 124, 128, 128, 165, 174, 177, 182, 188, 195, 199, 201, 203, 212, 236, 245, 250, 330, 339, 351, 359, 364, 375], "ζ = 3/4*": [48, 54, 61, 66, 70, 75, 77, 83, 88, 93, 110, 113, 119, 133, 155, 166, 170, 180, 183, 187, 200, 202, 207, 213, 241, 244, 248, 329, 338, 344, 364, 370, 377], "ζ = 3/2": [53, 62, 62, 65, 71, 75, 79, 87, 94, 100, 102, 108, 115, 141, 149, 167, 171, 180, 183, 185, 193, 202, 204, 214, 242, 245, 248, 330, 333, 339, 369, 373, 382]}, "(ζ, ζ, 0)": {"ζ = 0": [0, 0, 0, 60, 60, 73, 74, 80, 92, 93, 94, 124, 128, 128, 165, 174, 177, 182, 188, 195, 199, 201, 203, 212, 236, 245, 250, 330, 339, 351, 359, 364, 375], "ζ = 1/3*": [55, 58, 63, 66, 69, 71, 83, 84, 89, 91, 101, 107, 114, 146, 150, 164, 176, 181, 186, 188, 193, 197, 205, 213, 242, 246, 247, 331, 334, 339, 367, 374, 385], "ζ = 1/2": [53, 62, 62, 65, 71, 75, 79, 87, 94, 100, 102, 108, 115, 141, 149, 167, 171, 180, 183, 185, 193, 202, 204, 214, 242, 245, 248, 330, 333, 339, 369, 373, 382]}, "(0, 0, ζ)": {"ζ = 0": [0, 0, 0, 60, 60, 73, 73, 81, 92, 93, 93, 125, 128, 128, 167, 174, 174, 188, 188, 191, 199, 199, 206, 212, 243, 245, 245, 330, 339, 339, 364, 364, 382], "ζ = 3/4*": [26, 28, 58, 59, 59, 69, 82, 84, 88, 96, 109, 122, 124, 131, 163, 165, 173, 178, 185, 185, 200, 205, 208, 212, 245, 245, 246, 329, 339, 340, 360, 364, 381], "ζ = 3/2": [44, 44, 53, 53, 79, 80, 80, 92, 92, 101, 110, 127, 127, 135, 141, 163, 168, 168, 184, 184, 205, 205, 207, 213, 245, 245, 245, 328, 340, 340, 360, 360, 380]}}, "density_of_states": {"bin_width_cm-1": 20, "percent_of_modes": [0, 1, 5, 15, 10, 8, 3, 3, 8, 11, 8, 0, 9, 0, 0, 0, 8, 1, 7, 2]}, "mean_frequency_cm-1": 179, "mean_frequency_by_element_cm-1": {"Zn": 144, "Al": 309, "Se": 153}, "debye_temperature_of_the_mean_frequency_K": 343, "widest_gap_cm-1": 78, "branch_groups": [{"branches": 24, "range_cm-1": [0, 214], "kinetic_energy_percent": {"Se": 65, "Zn": 31}}, {"branches": 3, "range_cm-1": [236, 250], "kinetic_energy_percent": {"Zn": 54, "Se": 46}}, {"branches": 3, "range_cm-1": [328, 351], "kinetic_energy_percent": {"Al": 78, "Se": 21}}, {"branches": 3, "range_cm-1": [359, 385], "kinetic_energy_percent": {"Al": 85, "Se": 14}}], "zero_point_energy_meV_per_atom": 33.3, "vibrational_free_energy_meV_per_atom": {"50 K": 33, "100 K": 28, "200 K": 8, "298 K": -22, "600 K": -157, "1000 K": -396}, "vibrational_entropy_J_per_K_mol_atoms": {"50 K": 4.4, "100 K": 12.3, "200 K": 25.1, "298 K": 34.0, "600 K": 50.7, "1000 K": 63.3}, "isochoric_heat_capacity_J_per_K_mol_atoms": {"50 K": 7.8, "100 K": 15.2, "200 K": 21.2, "298 K": 23.1, "600 K": 24.5, "1000 K": 24.8}, "isochoric_specific_heat_at_298_K_J_per_g_K": 0.351, "mean_on_site_force_constant_N_per_m": {"Zn": 100, "Al": 167, "Se": 137}, "rms_displacement_along_one_axis_at_298_K_Å": {"Zn": 0.117, "Al": 0.103, "Se": 0.102}, "rms_displacement_along_one_axis_at_0_K_Å": {"Zn": 0.049, "Al": 0.053, "Se": 0.043}, "rms_displacement_by_axis_at_298_K_Å": {"Zn": {"c": 0.119, "perpendicular to c": 0.116}, "Al": {"c": 0.1, "perpendicular to c": 0.104}, "Se": {"c": 0.101, "perpendicular to c": 0.103}}}, "structure": {"cell": {"a": 6.871, "c": 19.322}, "sites": [["Zn", "9b", 0.0058, 0.3153, 0], ["Al", "3a", 0, 0, 0.1646], ["Al", "3a", 0, 0, 0.501], ["Se", "3a", 0, 0, 0.29], ["Se", "3a", 0, 0, 0.6267], ["Se", "3a", 0, 0, 0.9476], ["Se", "9b", 0.0031, 0.3348, 0.1273]], "relaxed_in": "r²SCAN", "starting_structure": "a calculated one, made by putting other elements into a structure from the Materials Project or the Crystallography Open Database and relaxing it with the learned potential PET-OMat"}, "ground_state": {"method": "r²SCAN", "program": "dft", "energy_above_hull_meV_per_atom": 21, "magnetic_order": "none"}, "notes_on_the_results": {"notes": ["The zone's boundary is listed only where a wave doubles the cell. The softest mode there has 52% of its kinetic energy on Se and 48% on Zn, and moves the atoms mostly perpendicular to c."]}, "run_times": {"this_property": ["r²SCAN single point (11 atoms, 128 k-points): 27 s on 4 vCPUs (AMD EPYC).", "r²SCAN single point, 99 runs: from 14 s (11 atoms, 128 k-points) to 50 s (22 atoms, 64 k-points) on 16 vCPUs, summing to 48 min.", "r²SCAN DFPT permittivity and Born charges with their ground state (11 atoms, 4×4×4 k-mesh, further k-points of its own for the field's response): 51 s on 16 vCPUs (AMD EPYC).", "phonopy, phonon spectrum and thermal properties from given force constants (11 atoms): 3 s on 4 vCPUs (AMD EPYC).", "phonopy, phonon density of states from given force constants (11 atoms): 2 s on 4 vCPUs (AMD EPYC).", "phonopy, phonon dispersion from given force constants (11 atoms): 1 s on 4 vCPUs (AMD EPYC).", "Together these used 13 vCPU-hours."]}}